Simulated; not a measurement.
{"formula": "Zr3Cu2Zn9", "space_group": "Immm", "property": "optical response and colour of a metal", "method": {"name": "r²SCAN", "program": "dft", "known_error": "In our tests on 21 metals, its reflectance near 633 nm missed the measured one by 4 percentage points in the median, but by 19 to 28 in copper, TiN and AuAl₂, and in an earlier test by 38 in VN."}, "notes": ["The spectrum is that of independent particles, without local fields or spin–orbit coupling. The free electrons' damping isn't calculated, but taken as 0.1 eV. The transitions between bands are smeared by 0.1 eV, and their lifetimes, which would smooth peaks and dips, are left out.", "A reflectance is a flat surface's at normal incidence, and the colour is that of its mirror reflection in daylight. They and ε are means over polarisations. The film is free-standing and has that mean ε, and the sunlight is AM1.5G. The sphere is far smaller than the wavelength, and a value for a range is a mean over photon energy.", "The lowest plasmon is taken as the first energy at which ε₁ rises through zero with an ε₂ under 2, or under 5 if that zero is sharp. The strongest peak of energy loss can lie far higher. Over 8 eV ε₁ often grazes zero, so the plasmon can be many eV wide, and another zero could have counted. Its energy hasn't been tested against measurement."], "values": {"unscreened_plasma_energy_of_free_electrons_eV": 3.44, "least_unscreened_plasma_energy_over_polarisations_eV": 2.73, "polarisation_of_plasmon_and_onset": "along a", "lowest_plasmon_eV": 14.08, "interband_onset_eV": null, "reflectance_percent": {"450 nm": 47, "550 nm": 50, "633 nm": 53, "650 nm": 54}, "permittivity_at_633_nm": {"ε1": -2.4, "ε2": 17}, "interband_ε2": {"0.5 eV": 77, "0.75 eV": 46, "1 eV": 37, "1.25 eV": 30, "1.5 eV": 23, "2 eV": 17, "3 eV": 11, "5 eV": 13}, "plasmonic_quality_−ε1/ε2_at_633_nm": 0.14, "colour_CIELAB": {"L*": 77, "a*": 0, "b*": 4, "C*": 4}, "sunlight_absorbed_by_an_opaque_piece_percent": 42, "daylight_through_a_10_nm_film_percent": 27, "width_of_hyperbolic_range_eV": 0.0, "absorption_of_a_small_sphere_in_water_um2_per_um3": {"400 to 700 nm": 18, "700 to 1350 nm": 5.5}, "mean_interband_ε2_from_800_to_2500_nm": 40}, "structure": {"cell": {"a": 4.172, "b": 8.651, "c": 11.939}, "sites": [["Zr", "2a", 0, 0, 0], ["Zr", "4i", 0, 0, 0.291], ["Cu", "4h", 0, 0.1621, 0.5], ["Zn", "2d", 0.5, 0, 0.5], ["Zn", "8l", 0, 0.2827, 0.1394], ["Zn", "8l", 0, 0.3615, 0.3511]], "relaxed_in": "r²SCAN", "starting_structure": "a calculated one from the Alexandria database"}, "ground_state": {"method": "r²SCAN", "program": "dft", "energy_above_hull_meV_per_atom": 24, "magnetic_order": "none"}, "notes_on_the_results": {"notes": ["The free electrons' plasma energy is 3.44 eV (4.0 along a, 2.7 along b and 3.5 along c). The plasmon is given for light polarised along a, where the crystal conducts best. That polarisation's ε₁ first rises through zero at 2.02 eV, but with an ε₂ of 12 that is too damped to count as a plasmon. The lowest zero that is sharp, or has little loss, is the plasmon at 14.08 eV.", "Up to 8 eV, the mean ε₂ of the transitions between bands has a local peak of 13 at 4.1 eV. For light polarised along a, the ε₂ of the transitions between bands is already over 1 at 0.3 eV, the lowest energy that is looked at, so no onset is given. A clear window, in which it stays under 1 just above the plasmon, is looked for only where the plasmon lies under 5 eV.", "At 633 nm, by axis, ε is −0.77 + 13i along a, −4.9 + 23i along b and −1.6 + 16i along c. Depending on the polarisation, it reflects 47% along a, 60% along b and 52% along c, a contrast of 13 points.", "The absorption of a small sphere of it in water has no strong, clear peak between 0.5 and 5 eV, but rises to 41 μm² per μm³ by 5 eV. The sphere's plasmon needs ε₁ near −3.5 and a small ε₂.", "From 2.02 eV to 3.59 eV, ε₁ is negative for one polarisation and positive for another, and that is the widest of several such stretches. But to count as hyperbolic it has to be larger in size than ε₂ in both, and no such range is 0.05 eV wide. Within that stretch it comes nearest at 2.76 eV, where ε is 5.6 + 11i along a, −5.6 + 14i along b and −1.9 + 8.9i along c."]}, "run_times": {"this_property": ["r²SCAN single point with independent-particle optics (14 atoms, 288 k-points, 144-point k-mesh for the optics, 173 bands, k·p interpolation between the k-points): 2.0 min on 4 vCPUs (AMD EPYC)."]}}